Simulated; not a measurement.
{"formula": "La2Pt4GeSi3", "space_group": "P-4m2", "property": "plasma frequency and Fermi velocity", "method": {"name": "r²SCAN", "program": "The DFT code and BoltzTraP2 26.3.1", "known_error": "In our tests on 28 metals, its plasma frequencies missed the measured ones by 13% in the median and were mostly too high, most of all in the magnets Fe and FeSn, at 1.7 and 2.6 times the measured."}, "notes": ["BoltzTraP2 interpolated the bands from 288 irreducible k-points. The sums over the Fermi surface are at 300 K, without spin–orbit coupling. The plasma frequency is Drude's, unscreened. All electrons are taken to have one mean free path λ, which isn't calculated. Correlations that make electrons heavier are left out."], "structure": {"cell": {"a": 4.344, "c": 9.84}, "sites": [["La", "2g", 0, 0.5, 0.2553], ["Pt", "1a", 0, 0, 0], ["Pt", "1b", 0.5, 0.5, 0], ["Pt", "2g", 0, 0.5, 0.6245], ["Ge", "1c", 0.5, 0.5, 0.5], ["Si", "1d", 0, 0, 0.5], ["Si", "2g", 0, 0.5, 0.8739]], "relaxed_in": "r²SCAN", "starting_structure": "a calculated one from the Alexandria database"}, "values": {"plasma_frequency_eV": 4.52, "rms_fermi_velocity_1e5_m_per_s": 5.54, "resistivity_times_mean_free_path_1e-16_ohm_m2": 14.1, "lowest_plasma_frequency_eV": 2.12, "highest_plasma_frequency_eV": 5.33, "resistivity_times_mean_free_path_along_best_axis_1e-16_ohm_m2": 10.3, "resistivity_times_mean_free_path_along_worst_axis_1e-16_ohm_m2": 55.0}, "ground_state": {"method": "r²SCAN", "program": "dft", "energy_above_hull_meV_per_atom": 7, "magnetic_order": "none"}, "notes_on_the_results": {"notes": ["The plasma frequency is 5.33 eV in the ab plane and 2.12 along c, with a root mean square of 4.52. On their own k-mesh, these sums have 0.47 states per eV and atom at the Fermi level.", "The resistivity times λ is 10.3 × 10⁻¹⁶ Ω m² in the ab plane and 55.0 along c, with a harmonic mean of 14.1."]}, "run_times": {"this_property": ["r²SCAN single point with band energies (10 atoms, 256 k-points, bands at 50 k-points): 29 s on 4 vCPUs (AMD EPYC).", "r²SCAN single point with band energies, 4 runs (10 atoms, 256 k-points): from 12 s (bands at 126 k-points) to 28 s (bands at 320 k-points) on 16 vCPUs (AMD EPYC), summing to 78 s.", "BoltzTraP2, band interpolation and Boltzmann transport, 3 runs (10 atoms): from 5 s (6 bands, 50 irreducible k-points) to 6 s (7 bands, 126 irreducible k-points) on 4 vCPUs (AMD EPYC), summing to 16 s.", "Together these used 24 vCPU-minutes."]}}